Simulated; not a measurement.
{"formula": "Cs2UBr2Cl4", "space_group": "I4/mmm", "property": "electric field gradients and quadrupole couplings", "method": {"name": "r²SCAN+U (U = 1 eV on uranium)", "program": "dft", "known_error": "In our tests on 74 crystals, none a known magnet or with a U, 83 quadrupole couplings lay typically 10% from the measured ones, but small ones can be far off, and in four salts with nearly degenerate d orbitals Fe's Mössbauer splittings were mostly 1.6 to 3 times too large."}, "notes": ["The gradients are for atoms at rest. Vzz is the tensor's principal value of largest size. A coupling is the size of eQVzz/h, for the isotope's tabulated quadrupole moment Q (Stone, IAEA, INDC(NDS)-0833, 2021).", "Spin–orbit coupling is left out, which can move the gradients at and beside U. In our tests it moved some heavy elements' by next to nothing, and Bi's in Bi₂Se₃ by over half.", "The gradients are those of the magnetic state, whose order, uneven filling of the orbitals or slight distortion can give a site a gradient or an asymmetry that the structure's symmetry forbids. Where it makes a site's atoms differ, the largest is given. An NQR line leaves out the hyperfine field of that order, which would split it.", "The remaining notes are on the crystal's structure and ground state.", "The ground state's moments on uranium are the spins alone, without the orbital moments that spin–orbit coupling brings. The real moments on uranium, and their order, may be quite different, or they may vanish.", "In our tests on UO₂, CeO₂ and CeF₃, the gap in r²SCAN+U was about 1 to 3 eV too narrow (against the measured gaps in Chen and Kaltsoyannis, J. Phys. Chem. C 126, 11426, 2022; Lukens et al., Chemical Science, 2023; and Itoh et al., Journal of Luminescence, 2009).", "With spin–orbit coupling a gap in r²SCAN+U is usually too narrow, so it needn't be nearer the real one than the gap without.", "r²SCAN+U can choose the wrong magnetic order, or give one to a crystal that really has none."], "caution": "The crystal's structure or ground state is in some doubt; see the notes after the results.", "structure": {"cell": {"a": 7.679, "c": 11.059}, "sites": [["Cs", "4d", 0, 0.5, 0.25], ["U", "2a", 0, 0, 0], ["Br", "4e", 0, 0, 0.2548], ["Cl", "8h", 0.2408, 0.2408, 0]], "relaxed_in": "r²SCAN+U (U = 1 eV on uranium)", "starting_structure": "a calculated one, made by putting other elements into a structure from the Materials Project or the Crystallography Open Database and relaxing it with the learned potential PET-OMat"}, "values": {"sites": {"Cs": {"Vzz_1e21_V_per_m2": 1.34, "asymmetry": 0.0, "isotope": "133Cs", "quadrupole_coupling_size_MHz": 0.112, "highest_NQR_line_MHz": 0.024}, "U": {"Vzz_1e21_V_per_m2": null}, "Br": {"Vzz_1e21_V_per_m2": 6.0, "asymmetry": 0.0, "isotope": "79Br", "quadrupole_coupling_size_MHz": 44.8, "highest_NQR_line_MHz": 22.4}, "Cl": {"Vzz_1e21_V_per_m2": 2.15, "asymmetry": 0.41, "Vzz_axis": "at right angles to c (towards a neighbouring U)", "isotope": "35Cl", "quadrupole_coupling_size_MHz": 4.24, "highest_NQR_line_MHz": 2.18}}}, "ground_state": {"method": "r²SCAN+U", "program": "dft", "energy_above_hull_meV_per_atom": 3, "magnetic_order": "ferromagnetic", "kind_of_order_is_decided_in_this_method": false}, "notes_on_the_results": {"notes": ["In 10²¹ V/m², Vzz comes out as +3.88 (asymmetry 0.00) at U. That isn't given as a value, since the f shell may be partly filled, and this calculation can't be relied on for which of its orbitals are filled.", "By Löwdin's projections, Cl's p orbital along the axis of Vzz holds 1.74 electrons, and the two across it 1.81 each on average. These counts move charge from anions to cations, so they compare only between sites with like neighbours, and to about 0.03 electron. In our tests an imbalance of under 0.2 electron followed the gradient poorly.", "The remaining notes are on the crystal's structure and ground state.", "The crystal's relaxation began in space group Fmmm with 9 atoms in the primitive cell, and ended within 0.03 Å of the higher symmetry of space group I4/mmm.", "The magnetic order is undecided, since the lowest states are too close to rank with confidence. The spins lie 7.7 Å or more apart and hardly couple, so they would be paramagnetic at all but the lowest temperatures.", "The electrons with a U may settle in several states, and this is the lowest that a search found in this cell."]}, "run_times": {"this_property": ["r²SCAN+U single point with electric field gradients (9 atoms, 128 k-points, spin-polarised): 53 s on 4 vCPUs (Intel Xeon).", "r²SCAN+U single point (9 atoms, 128 k-points, spin-polarised): 45 s on 4 vCPUs (Intel Xeon).", "Together these used 6.5 vCPU-minutes."]}}